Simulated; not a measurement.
{"formula": "La2O3", "space_group": "Ia-3", "property": "an error bar on a formation energy", "method": {"name": "BEEF-vdW's ensemble, starting from the crystal as relaxed in r²SCAN", "program": "VASP 6.6.1", "settings": {"compare": "elements"}, "run_in": "BEEF-vdW", "as_run": ["Energies in BEEF-vdW, by VASP. Each spread is one standard deviation over its ensemble of functionals, with the structures and densities held.", "The crystal was relaxed again in BEEF-vdW, and its volume grew by 2.0%."], "by_quantity": ["formation energy: BEEF-vdW, with its ensemble's spread"], "in_general": "The crystal, its elements and competing phases are relaxed in BEEF-vdW, which has an ensemble of variants (Wellendorff et al., 2012). All variants are GGAs with the same dispersion, so their spread misses shared errors. Of our 124 nonmagnetic compounds, 65% had a measured enthalpy within one spread. BEEF-vdW's formation enthalpies averaged 0.18 eV per atom too shallow for insulators, 0.12 for carbides, nitrides and borides, and about right for intermetallics. VASP gives the energies, their parts, forces and stresses, and ASE makes the ensemble's members from the parts. Our own scripts step the structures to their minima, take differences between phases, and work out the members' spread and shares."}, "notes": ["Energies in BEEF-vdW, by VASP. Each spread is one standard deviation over its ensemble of functionals, with the structures and densities held.", "It wasn't set against any competing phase."], "structure": {"cell": {"a": 11.379}, "sites": [["La", "8a", 0, 0, 0], ["La", "24d", 0.2789, 0, 0.25], ["O", "48e", 0.102, 0.1393, 0.6285]], "relaxed_in": "r²SCAN", "starting_structure": "a calculated one from the Materials Project"}, "values": {"formation_energy_in_BEEF-vdW_in_eV_per_atom": -3.479, "spread_of_the_formation_energy_over_BEEF-vdW's_ensemble_in_eV_per_atom": 0.29}, "notes_on_the_results": {"notes": ["The crystal was relaxed again in BEEF-vdW, and its volume grew by 2.0%.", "Formation energy: −3.479 eV per atom, with a spread of 0.290, from double hcp La (space group P6_3/mmc) and O₂ molecules."], "on_the_method": {"uncertainty_of_the_calculation": {"formation energy": "0.29 eV per atom"}}}, "run_times": {"this_calculation": ["VASP, BEEF-vdW single point, 2 runs (40 atoms): 4.3 min (2×2×2 k-mesh, light settings) and 6.3 min (3×3×3 k-mesh) on 32 vCPUs (AMD EPYC).", "The learned potential PET-OMat, finite-difference Hessian to precondition DFT's relaxation (40 atoms): 12 s on 4 vCPUs (AMD EPYC).", "VASP, BEEF-vdW relaxation (40 atoms, 2×2×2 k-mesh, 3 steps): 12 min on 32 vCPUs (AMD EPYC).", "VASP, BEEF-vdW single point with its error ensemble (40 atoms, 3×3×3 k-mesh): 6.5 min on 32 vCPUs (AMD EPYC).", "VASP, BEEF-vdW single point with its error ensemble, 2 runs: 2.0 min (4 atoms, 980 k-points) and 4.4 min (2 atoms, 1 k-point, spin-polarised) on 16 vCPUs (AMD EPYC).", "Together these used 17 vCPU-hours."]}}